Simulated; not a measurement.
{"formula": "Mg4Te3S", "space_group": "Pmn2_1", "property": "band gap", "method": {"name": "HSE06, without phonons or spin–orbit coupling, but for the values that name the coupling", "program": "dft", "known_error": "In our tests on 150 semiconductors to which it gave 1 to 4 eV, HSE06 missed the measured gap by 0.3 eV on average, and was up to about 1 eV too narrow in ionic ones."}, "notes": ["HSE06's band edges were sought on its k-mesh, at points where the ground state's bands lie at or near their edges, and where its own levels pointed to a narrower gap. So a place that symmetry doesn't fix is usually taken from those bands, and is only rough.", "The change that spin–orbit coupling makes to the gap is from HSE06 made self-consistent with it.", "In our tests on 16 gaps under 4 eV, HSE06 with the coupling was 0.2 eV narrower than measured on average, and it can be 1 eV narrower in an ionic crystal.", "Coordinates of k are in the reciprocal axes of the conventional cell."], "caution": "The crystal's structure or ground state is in some doubt; see the notes after the results.", "values": {"band_gap_eV": 3.34, "gap_type": "indirect, but nearly direct", "valence_top_at": "near k = (0, 0.25, 0)", "conduction_bottom_at": "Γ", "least_direct_gap_eV": 3.35, "least_direct_gap_at": "Γ", "band_gap_with_spin_orbit_eV": 3.13, "gap_type_with_spin_orbit": "direct, or nearly so", "least_direct_gap_with_spin_orbit_eV": 3.13}, "structure": {"cell": {"a": 8.837, "b": 7.648, "c": 7.172}, "sites": [["Mg", "2a", 0, 0.1335, 0], ["Mg", "2a", 0, 0.8259, 0.4546], ["Mg", "4b", 0.2308, 0.6783, 0.0009], ["Te", "2a", 0, 0.1581, 0.6114], ["Te", "4b", 0.2481, 0.3301, 0.1127], ["S", "2a", 0, 0.8285, 0.1112]], "relaxed_in": "r²SCAN+rVV10", "starting_structure": "a calculated one from the Alexandria database"}, "ground_state": {"method": "r²SCAN+rVV10", "program": "dft", "energy_above_hull_meV_per_atom": 28, "band_gap_eV": 3.07, "band_gap_with_spin_orbit_eV": 2.89, "magnetic_order": "none"}, "notes_on_the_results": {"notes": ["At their nearest, the two edges' k-points lie 0.21 Å⁻¹ apart.", "The remaining notes are on the crystal's structure and ground state.", "Learned potentials relaxed some other structures of this formula and put them higher, and DFT didn't calculate them, so one may still be lower."]}, "run_times": {"this_property": ["HSE06 single point with band energies, 2 runs (16 atoms): 22 s (8 k-points, bands at 1 k-point) and 40 s (3×3×3 k-mesh, bands at 3 k-points) on 16 vCPUs (AMD EPYC).", "HSE06+SOC single point with band energies (16 atoms, 8 k-points, bands at 1 k-point): 80 s on 32 vCPUs (AMD EPYC).", "Together these used 59 vCPU-minutes."]}}